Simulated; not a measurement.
{"material": "amorphous Sb₂₅Ge₁₃Se₃₇Te₂₅", "nominal_atomic_percent": {"Ge": 13.0, "Sb": 25.0, "Se": 37.0, "Te": 25.0}, "how_its_cells_were_made": "A learned potential (a NEP) cooled 6 melts of about 100 atoms (starting temperature 1200 K) at 0.7 K/ps, under 0.3 GPa, and another, PET-MAD, annealed them. VASP, in r²SCAN+rVV10 without spin, then relaxed each glass's atoms and volume at 0 K. The melts were cooled under a load, which was chosen to bring six trial glasses near their measured densities. So fast a quench leaves more disorder than a real glass has, and the composition may really crystallise or unmix.", "cell": "Number 4 of 6. One cell's values scatter about the glass's.", "atoms_in_the_cell": {"Ge": 13, "Sb": 26, "Se": 38, "Te": 26}, "structure": {"method": "A learned potential's quench, last relaxed in r²SCAN+rVV10 by our DFT code.", "cubic_cell_side_angstrom": 14.948, "positions_angstrom": {"Ge": [[14.08, 11.48, 10.92], [13.99, 8.12, 6.55], [3.15, 4.04, 1.39], [5.33, 12.57, 5.24], [12.75, 6.83, 8.43], [2.77, 11.02, 11.78], [3.81, 0.14, 0.29], [14.7, 4.51, 9.42], [1.16, 0.92, 7.51], [1.09, 3.87, 0.05], [7.58, 1.51, 11.18], [9.48, 1.24, 4.21], [13.12, 11.64, 0.34]], "Sb": [[7.16, 5.13, 9.38], [14.94, 8.66, 13.82], [9.42, 10.77, 1.84], [12.74, 13.41, 8.06], [9.29, 11.99, 7.02], [1.75, 4.5, 6.12], [9.99, 13.74, 11.13], [5.22, 3.57, 12.7], [2.13, 10.44, 5.11], [9.18, 4.15, 13.15], [13.23, 4.65, 12.83], [9.92, 10.83, 10.6], [1.63, 13.21, 9.34], [11.63, 3.37, 1.84], [6.86, 4.61, 1.91], [1.35, 7.52, 2.46], [5.48, 6.3, 5.63], [11.4, 14.38, 1.66], [6.73, 12.01, 13.51], [1.56, 1.76, 12.17], [13.1, 0.92, 5.19], [6.09, 9.11, 8.78], [4.5, 12.12, 1.93], [12.72, 8.95, 3.32], [4.77, 8.6, 13.03], [9.35, 7.55, 6.63]], "Se": [[3.93, 12.23, 10.1], [4.28, 10.87, 6.58], [0.77, 12.1, 12.54], [3.3, 9.19, 3.11], [12.56, 9.84, 11.5], [0.17, 10.43, 0.74], [0.46, 1.63, 14.5], [10.44, 14.04, 4.21], [10.25, 14.26, 8.05], [14.35, 4.94, 1.25], [5.8, 2.56, 10.05], [1.74, 13.55, 6.81], [14.43, 6.69, 10.29], [2.22, 13.48, 0.71], [0.36, 10.94, 8.98], [13.64, 4.77, 7.31], [6.72, 9.75, 11.75], [6.69, 11.68, 3.57], [13.23, 1.26, 2.29], [11.2, 10.65, 8.34], [2.82, 8.71, 11.23], [9.35, 1.91, 1.92], [13.26, 6.77, 4.66], [7.7, 11.55, 9.01], [3.82, 10.92, 13.92], [4.91, 5.16, 0.13], [2.02, 7.39, 14.88], [13.08, 13.64, 10.63], [5.95, 14.01, 0.71], [7.27, 2.03, 13.58], [13.53, 1.02, 7.93], [13.55, 2.95, 10.86], [13.11, 13.61, 14.14], [3.92, 0.77, 12.92], [7.37, 14.16, 10.71], [2.82, 5.49, 3.26], [3.56, 13.49, 3.96], [12.6, 12.21, 2.58]], "Te": [[11.63, 2.56, 14.02], [7.06, 9.91, 0.52], [8.0, 5.06, 6.16], [6.62, 14.25, 6.85], [4.75, 6.47, 8.81], [8.54, 7.77, 9.39], [2.17, 3.83, 8.87], [11.12, 2.94, 5.39], [4.12, 1.85, 2.3], [1.95, 4.6, 12.59], [10.02, 2.25, 10.53], [6.44, 7.12, 2.95], [7.07, 9.06, 6.03], [9.12, 5.7, 0.61], [1.7, 8.11, 6.72], [11.09, 9.95, 14.51], [13.36, 10.49, 5.61], [10.65, 4.94, 9.51], [6.98, 1.26, 4.95], [9.91, 8.43, 3.35], [10.98, 6.26, 11.94], [0.86, 1.95, 4.95], [12.56, 7.49, 0.12], [9.47, 12.86, 13.9], [4.41, 3.52, 5.77], [6.89, 5.91, 12.17]]}}, "density": {"method": "The volume that VASP's r²SCAN+rVV10 gave after the learned potential's quench.", "known_error": "It was about 4% under the measured density in 32 chalcogenide glasses and films.", "g_per_cm3": 5.18}, "thermal_conductivity": {"method": "Calculated by the harmonic theory of Allen and Feldman, in r²SCAN+rVV10 without spin, by our plane-wave PAW DFT code. That relaxed the cell's atoms again at its volume, to 0.003 eV/Å, and found its force constants by perturbation theory, at 300 eV and Γ. They were interpolated to 4×4×4 wavevectors, with the long-ranged forces of the Born charges. A mode's diffusivity sums its couplings to the others by the heat flux, and we gave that sum's delta function a Gaussian's standard deviation of 0.32 meV, which is four spacings of the lower half of the modes. The modes have Bose–Einstein statistics, and the structure is frozen at every temperature. Anharmonicity, the long free paths of sound waves, any electrons' heat and a film's interfaces are left out.", "known_error": "It usually reads low, and it failed its check on changes. For about 35 chalcogenide glasses and films at room temperature, it gave a median of about 0.75 of the measured value, and 0.6 to 1.15 for eight in ten. Most bulk selenides read about 0.7, as did Ge₂Sb₂Te₅, the best-measured film, while one laboratory's films and two Te-rich glasses mostly read high. It followed the changes among bulk Ge–Ga–Se glasses, but among like tellurides it did worse than assuming none. Other temperatures are unchecked, and many such glasses soften or crystallise below 600 K.", "at_300_k_w_per_m_k": 0.142, "along_x_y_and_z_at_300_k_w_per_m_k": [0.149, 0.13, 0.146], "by_temperature_w_per_m_k": {"100 K": 0.131, "150 K": 0.137, "200 K": 0.14, "250 K": 0.141, "300 K": 0.142, "400 K": 0.142, "500 K": 0.143, "600 K": 0.143}}, "dielectric_response": {"method": "Perturbation theory in r²SCAN+rVV10 by our DFT code, on one shifted k-point, with the ions' part from the harmonic modes at Γ. One soft mode can dominate that part in a cell.", "known_error": "These weren't checked against measurements, and defect levels in a quenched cell's gap can inflate them. In 99 chalcogenide cells the electronic constant was a median 6% above that of a method in VASP, and the static one 9%. In this cell, the program warned that the k-points may be too few for this response.", "electronic_dielectric_constant": 12.3, "static_dielectric_constant": 28.6, "mean_born_charges_e": {"Ge": 2.35, "Sb": 3.17, "Se": -2.08, "Te": -1.3}}, "run_times": ["r²SCAN+rVV10 relaxation, perturbation theory with a field and Allen–Feldman sums in our DFT code (103 atoms): 2,912 s on 16 vCPUs (AMD EPYC)."]}